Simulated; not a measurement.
{"formula": "Mg3Ni2Pd", "space_group": "P4/mmm", "property": "electric field gradients and quadrupole couplings", "method": {"name": "r²SCAN", "program": "our DFT code", "known_error": "In our tests on 74 crystals, none a known magnet or with a U, 83 quadrupole couplings lay typically 10% from the measured ones, but small ones can be far off, and in four salts with nearly degenerate d orbitals Fe's Mössbauer splittings were mostly 1.6 to 3 times too large."}, "notes": ["The gradients are for atoms at rest. Vzz is the tensor's principal value of largest size. A coupling is the size of eQVzz/h, for the isotope's tabulated quadrupole moment Q (Stone, IAEA, INDC(NDS)-0833, 2021). A site's number counts its element's sites in the structure's order.", "The gradient at Pd is what is left of large parts that cancel. In our repeats of gradients over 0.3 × 10²¹ V/m² that passed our other checks, our DFT code's and VASP's sizes differed by over a quarter at 3 of 36 sites of Pd and 12 of 55 of Pt.", "The gradient at Ni is less sure than the known error says. In our repeats of gradients over 0.3 × 10²¹ V/m² that passed our other checks, our DFT code's and VASP's sizes differed by over a quarter at 17 of 48 sites of Ni and 12 of 44 of Ir, against 4% of all others.", "The gradients are those of the magnetic state, whose order, uneven filling of the orbitals or slight distortion can give a site a gradient or an asymmetry that the structure's symmetry forbids. Where it makes a site's atoms differ, the largest is given. An NQR line leaves out the hyperfine field of that order, which would split it."], "caution": "Some of these results are doubtful; see the notes after them.", "structure": {"cell": {"a": 3.063, "c": 9.211}, "sites": [["Mg", "1a", 0, 0, 0], ["Mg", "2g", 0, 0, 0.3235], ["Ni", "2h", 0.5, 0.5, 0.1599], ["Pd", "1d", 0.5, 0.5, 0.5]], "relaxed_in": "r²SCAN", "starting_structure": "a calculated one from the Alexandria database"}, "values": {"sites": {"Mg1": {"Vzz_1e21_V_per_m2": 0.02}, "Mg2": {"Vzz_1e21_V_per_m2": -0.03}, "Ni": {"Vzz_1e21_V_per_m2": -0.32, "asymmetry": 0.0, "isotope": "61Ni", "quadrupole_coupling_size_MHz": 1.26, "highest_NQR_line_MHz": 0.629}, "Pd": {"Vzz_1e21_V_per_m2": 0.54, "asymmetry": 0.0, "isotope": "105Pd", "quadrupole_coupling_size_MHz": 8.66, "highest_NQR_line_MHz": 2.6}}}, "ground_state": {"method": "r²SCAN", "program": "our DFT code", "energy_above_hull_meV_per_atom": 54, "magnetic_order": "ferromagnetic"}, "notes_on_the_results": {"notes": ["At Ni and Pd, a coarser mesh of k-points may change the gradient by up to a quarter, or by 0.04 × 10²¹ V/m² where it is small.", "At Mg1 the asymmetry comes out as 0.00, with Vzz along c, and 25Mg's coupling and highest NQR line as 0.105 and 0.032 MHz. Only Vzz is given as a value, and it shows only that the gradient is near zero, since in a metal so small a one may be mostly the k-mesh's noise.", "At Mg2 the asymmetry comes out as 0.00, with Vzz along c, and 25Mg's coupling and highest NQR line as 0.126 and 0.038 MHz. Only Vzz is given as a value, and it shows only that the gradient is near zero, since in a metal so small a one may be mostly the k-mesh's noise.", "The remaining notes are on the crystal's structure and ground state.", "DFT often gives a metal weak moments that the real one lacks, so this one's may not be real."]}, "run_times": {"this_property": ["Our DFT code, r²SCAN single point with electric field gradients, 2 runs (6 atoms, spin-polarised): 24 s (2,250 k-points) and 67 s (4,332 k-points) on 16 vCPUs."]}}